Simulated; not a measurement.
{"title": "The residual resistivity of Ru2Al3 (Os2Al3 type) with N between the sites, 6.0 for each 100 of all its sites", "composition, at.%": {"Al": 56.6, "Ru": 37.7, "N": 5.7}, "the perfect crystal": "Ru2Al3 (Os2Al3 type), I4/mmm (139)", "series": ["The residual resistivity of Ru2Al3 (Os2Al3 type) with N between the sites", "The residual resistivity of Ru2Al3 (Os2Al3 type) with defects, about 6 for each 100 of all the crystal's sites", "The residual resistivity of conductors with N between the sites, about 6 for each 100 of all the crystal's sites"], "method": "The Kubo–Greenwood formula, summed by our own script on the levels and velocities of plane-wave PAW DFT in VASP 6.6.1, in r²SCAN, PBEsol and LDA, all on structures that PBEsol relaxed at 520 eV on 2×2×2 k-points. Each method has one self-consistent run on each cell, on 8 other inequivalent k-points, at 400 eV, with a Gaussian smearing of 0.1 eV and the PBE PAW datasets N, Al and Ru. The runs have no spin, and no moments were tried. A periodic cell conducts perfectly by itself, so each one's conductivity, as a mean over directions, was summed with an added scattering rate η of 0.1 to 0.5 eV (a Lorentzian's half width), and fitted to 1/(ρ + aη) + cη. The result is the cells' mean ρ, and the extrapolation is our own. The atoms are at rest, so it leaves out phonons, as well as grain boundaries, surfaces, spin–orbit coupling and localisation beyond the cell.", "structures found by": "Three supercells of different shapes each had 120 Al and 80 Ru sites. In each, 12 N atoms were put at random, but at least 2.45 Å apart, on images of one place. That place is the lowest that the learned potential PET-MAD found for a lone one, by relaxing it from 8 holes and points between neighbours. Each cell was shaken and relaxed on PET-MAD, and PBEsol then relaxed its atoms and its cell. The disorder is frozen in, and wasn't annealed. We didn't calculate whether the crystal would hold so much, or would hold it in this form, so a real film may instead have other defects, clusters or a second phase.", "our tests": "We compared about 680 of our results with about 3 defects for each 100 sites, in PBEsol, with the dilute limit by another method and program, which they needn't match exactly. In hosts with ample carriers, about 530 defects with no spin gave a median of 0.99 times that limit, with four fifths between 0.78 and 1.22 times, and all between 0.3 and 2.5. Another 70 weak scatterers, whose limit is under 5 µΩ·cm, gave 0.8 to 2.3 times, and 34 that were run with spin 0.2 to 1.9. In semimetals and other hosts with few carriers, 46 gave 0.1 to 3.3 times. That leaves out the cases that we call unresolved and ten whose guests lay in another place, and no larger amount was compared. The functionals share these errors, so their spread is no bound on them.", "lab check": "This method narrowly passed its lab check on crystals. r²SCAN (or PBEsol, for three with moments) was off by a factor of 1.32 on average, where our limit for passing is 1.35, against the measured residual resistivities of 21 crystals with 2 to 26% of vacancies or solutes. It gave 0.6 to 1.3 times the measured value, but 3.5 times for one nitride whose perfect crystal is unstable. It put in the right order all ten pairs that differ only in amount, and whose measured values differ by over 20%. None had interstitials or exchanged atoms, and none was of NiAl, TiN, Ru, Mo, Rh or Ir.", "doubts": ["Some of these results are doubtful; see the notes after them."], "results": {"r²SCAN": {"the residual resistivity, in µΩ·cm": 326, "the same from each cell alone, µΩ·cm": [591, 125, 261], "the same from η of 0.2 to 0.6 eV, µΩ·cm": 382, "the same for the perfect crystal, which should give zero, µΩ·cm": 1.3, "states at the Fermi level, per eV and atom": 0.13, "the perfect crystal's states there": 0.24}, "PBEsol": {"the residual resistivity, in µΩ·cm": 313, "the same from each cell alone, µΩ·cm": [543, 147, 251], "the same from η of 0.2 to 0.6 eV, µΩ·cm": 359, "the same for the perfect crystal, which should give zero, µΩ·cm": 1.5, "states at the Fermi level, per eV and atom": 0.16, "the perfect crystal's states there": 0.26}, "LDA": {"the residual resistivity, in µΩ·cm": 310, "the same from each cell alone, µΩ·cm": [538, 145, 248], "the same from η of 0.2 to 0.6 eV, µΩ·cm": 354, "the same for the perfect crystal, which should give zero, µΩ·cm": 1.5, "states at the Fermi level, per eV and atom": 0.16, "the perfect crystal's states there": 0.26}}, "the methods' range, as % of their mean": 5, "the resistivity over the number of defects for each 100 of all the sites, µΩ·cm": {"r²SCAN": 54, "PBEsol": 52, "LDA": 52}, "each element's rough share of the states at the Fermi level within the atoms' spheres, in r²SCAN, %": {"Al": 11, "Ru": 86, "N": 4}, "the relaxed cells, in PBEsol": {"density, g/cm³": 6.87, "the perfect crystal's density, g/cm³": 6.97, "swelling over the perfect crystal with as many sites, % by volume (unsure by 0.5 points or more)": 3.0, "a guest's mean number of host atoms within 1.25 times its distance from the second nearest": {"Al": 2.1, "Ru": 3.8}, "the largest principal strain of any cell against the perfect crystal, at equal volumes, % (unsure by up to 2 points)": 1.4, "rms move of the atoms from their sites, Å": 0.13, "shortest and typical distance from an atom of the first element to the nearest of the second, Å": {"N–N": [2.79, 3.41], "N–Ru": [1.92, 2.13], "N–Al": [1.74, 1.86], "Ru–Ru": [2.89, 3.04], "Ru–Al": [2.41, 2.52], "Al–Al": [2.59, 2.67]}}, "the first cell": {"vectors, Å": [[12.413, -6.244, 0.0], [-6.214, -12.503, 0.0], [0.0, 0.0, -14.297]], "atoms, Å": [["N", -4.66, -9.42, 0.0], ["N", 4.9, -6.22, -14.3], ["N", 7.73, -15.64, -7.15], ["N", 9.31, -10.95, 0.0], ["N", 7.77, -6.24, -7.15], ["N", -4.65, -12.57, 0.0], ["N", 4.55, -6.29, -7.15], ["N", -1.56, -12.53, -7.15], ["N", 3.13, -10.94, -7.15], ["N", 6.16, -10.93, 0.0], ["N", 1.31, -6.18, -14.3], ["N", -1.5, -6.18, -7.15], ["Al", 4.65, -17.16, -7.15], ["Al", 4.61, -17.17, -9.9], ["Al", 4.61, -17.17, -4.4], ["Al", -1.58, -14.35, -7.15], ["Al", -1.55, -14.14, -9.98], ["Al", -1.55, -14.14, -4.31], ["Al", 1.55, -14.07, -7.15], ["Al", 1.56, -14.04, -9.93], ["Al", 1.56, -14.04, -4.37], ["Al", 3.06, -15.61, -14.3], ["Al", 3.11, -15.58, -2.81], ["Al", 3.11, -15.58, -11.49], ["Al", 4.68, -14.03, -7.15], ["Al", 4.65, -14.03, -9.92], ["Al", 4.65, -14.03, -4.38], ["Al", 5.87, -15.66, 0.0], ["Al", 6.11, -15.66, -2.84], ["Al", 6.11, -15.66, -11.45], ["Al", 7.73, -13.78, -7.15], ["Al", 7.77, -14.05, -9.96], ["Al", 7.77, -14.05, -4.34], ["Al", -4.72, -11.25, -7.15], ["Al", -4.67, -11.03, -9.96], ["Al", -4.67, -11.03, -4.33], ["Al", -2.77, -12.53, 0.0], ["Al", -3.03, -12.52, -2.8], ["Al", -3.03, -12.52, -11.49], ["Al", -1.56, -10.7, -7.15], ["Al", -1.53, -10.92, -9.96], ["Al", -1.53, -10.92, -4.34], ["Al", 0.07, -12.51, 0.0], ["Al", 0.03, -12.53, -2.78], ["Al", 0.03, -12.53, -11.52], ["Al", 1.27, -10.91, -7.15], ["Al", 1.5, -10.96, -9.97], ["Al", 1.5, -10.96, -4.32], ["Al", 3.08, -12.54, 0.0], ["Al", 3.11, -12.5, -2.78], ["Al", 3.11, -12.5, -11.51], ["Al", 4.98, -10.99, -7.15], ["Al", 4.69, -10.95, -9.99], ["Al", 4.69, -10.95, -4.31], ["Al", 6.13, -12.81, 0.0], ["Al", 6.21, -12.58, -2.8], ["Al", 6.21, -12.58, -11.5], ["Al", 7.79, -10.91, -7.15], ["Al", 7.78, -10.96, -9.96], ["Al", 7.78, -10.96, -4.34], ["Al", -2.78, -9.46, 0.0], ["Al", -3.07, -9.46, -2.82], ["Al", -3.07, -9.46, -11.48], ["Al", -1.52, -8.03, -7.15], ["Al", -1.56, -7.88, -9.96], ["Al", -1.56, -7.88, -4.34], ["Al", 0.03, -9.42, 0.0], ["Al", 0.05, -9.38, -2.78], ["Al", 0.05, -9.38, -11.52], ["Al", 1.51, -7.88, -7.15], ["Al", 1.55, -7.82, -9.94], ["Al", 1.55, -7.82, -4.36], ["Al", 3.07, -9.35, -14.3], ["Al", 3.1, -9.35, -2.77], ["Al", 3.1, -9.35, -11.53], ["Al", 4.69, -8.14, -7.15], ["Al", 4.65, -7.87, -9.96], ["Al", 4.65, -7.87, -4.34], ["Al", 6.24, -9.06, -14.3], ["Al", 6.22, -9.32, -2.8], ["Al", 6.22, -9.32, -11.5], ["Al", 7.75, -8.12, -7.15], ["Al", 7.74, -7.83, -9.94], ["Al", 7.74, -7.83, -4.36], ["Al", 9.31, -9.06, -14.3], ["Al", 9.28, -9.31, -2.82], ["Al", 9.28, -9.31, -11.47], ["Al", 10.89, -7.81, -7.15], ["Al", 10.84, -7.81, -9.93], ["Al", 10.83, -7.81, -4.37], ["Al", -3.14, -6.59, 0.0], ["Al", -3.12, -6.33, -2.81], ["Al", -3.12, -6.33, -11.48], ["Al", -1.54, -4.34, -7.15], ["Al", -1.55, -4.62, -9.97], ["Al", -1.55, -4.62, -4.33], ["Al", -0.47, -6.33, 0.0], ["Al", -0.07, -6.24, -2.83], ["Al", -0.07, -6.24, -11.47], ["Al", 1.53, -4.57, -7.15], ["Al", 1.52, -4.66, -9.94], ["Al", 1.52, -4.66, -4.35], ["Al", 3.1, -6.23, -14.3], ["Al", 3.08, -6.21, -2.84], ["Al", 3.08, -6.21, -11.46], ["Al", 4.64, -4.43, -7.15], ["Al", 4.67, -4.6, -9.97], ["Al", 4.67, -4.6, -4.32], ["Al", 6.69, -6.17, -14.3], ["Al", 6.26, -6.2, -2.84], ["Al", 6.26, -6.2, -11.46], ["Al", 7.79, -4.36, -7.15], ["Al", 7.78, -4.59, -9.94], ["Al", 7.78, -4.59, -4.35], ["Al", 9.35, -6.19, -14.3], ["Al", 9.31, -6.23, -2.83], ["Al", 9.31, -6.23, -11.47], ["Al", -0.1, -3.05, 0.0], ["Al", -0.02, -3.09, -2.79], ["Al", -0.02, -3.09, -11.51], ["Al", 1.51, -1.64, -7.15], ["Al", 1.55, -1.55, -9.95], ["Al", 1.55, -1.55, -4.34], ["Al", 3.17, -3.09, -14.3], ["Al", 3.07, -3.13, -2.76], ["Al", 3.07, -3.13, -11.54], ["Al", 0.07, -15.59, -14.3], ["Al", 0.03, -15.61, -2.77], ["Al", 0.03, -15.61, -11.53], ["Al", 12.1, -6.25, -14.3], ["Al", 12.32, -6.24, -2.82], ["Al", 12.32, -6.24, -11.48], ["Ru", 4.61, -17.18, -12.75], ["Ru", 4.61, -17.18, -1.54], ["Ru", -1.53, -14.09, -12.76], ["Ru", -1.53, -14.09, -1.54], ["Ru", 1.57, -14.05, -12.77], ["Ru", 1.57, -14.05, -1.53], ["Ru", 3.13, -15.57, -5.63], ["Ru", 3.13, -15.57, -8.67], ["Ru", 4.64, -14.06, -12.76], ["Ru", 4.64, -14.06, -1.54], ["Ru", 6.24, -15.63, -5.61], ["Ru", 6.24, -15.63, -8.69], ["Ru", 7.75, -14.17, -12.75], ["Ru", 7.75, -14.17, -1.55], ["Ru", -4.67, -10.98, -12.78], ["Ru", -4.67, -10.98, -1.51], ["Ru", -3.09, -12.52, -5.62], ["Ru", -3.09, -12.52, -8.68], ["Ru", -1.5, -10.97, -12.75], ["Ru", -1.5, -10.97, -1.55], ["Ru", -0.03, -12.52, -5.63], ["Ru", -0.03, -12.52, -8.67], ["Ru", 1.6, -10.92, -12.77], ["Ru", 1.6, -10.92, -1.53], ["Ru", 3.1, -12.46, -5.63], ["Ru", 3.1, -12.46, -8.67], ["Ru", 4.7, -10.92, -12.76], ["Ru", 4.7, -10.92, -1.54], ["Ru", 6.24, -12.5, -5.59], ["Ru", 6.24, -12.5, -8.71], ["Ru", 7.75, -10.95, -12.79], ["Ru", 7.75, -10.95, -1.51], ["Ru", -3.14, -9.4, -5.62], ["Ru", -3.14, -9.4, -8.67], ["Ru", -1.57, -7.86, -12.72], ["Ru", -1.57, -7.86, -1.57], ["Ru", -0.01, -9.37, -5.6], ["Ru", -0.01, -9.37, -8.69], ["Ru", 1.53, -7.75, -12.77], ["Ru", 1.53, -7.75, -1.52], ["Ru", 3.09, -9.4, -5.61], ["Ru", 3.09, -9.41, -8.69], ["Ru", 4.66, -7.75, -12.76], ["Ru", 4.66, -7.75, -1.54], ["Ru", 6.21, -9.4, -5.58], ["Ru", 6.21, -9.4, -8.72], ["Ru", 7.76, -7.79, -12.73], ["Ru", 7.76, -7.79, -1.57], ["Ru", 9.29, -9.37, -5.6], ["Ru", 9.29, -9.37, -8.7], ["Ru", 10.83, -7.8, -12.75], ["Ru", 10.83, -7.8, -1.54], ["Ru", -3.06, -6.26, -5.61], ["Ru", -3.06, -6.26, -8.69], ["Ru", -1.63, -4.68, -12.75], ["Ru", -1.63, -4.68, -1.55], ["Ru", 0.0, -6.24, -5.61], ["Ru", 0.0, -6.24, -8.69], ["Ru", 1.49, -4.67, -12.79], ["Ru", 1.49, -4.67, -1.51], ["Ru", 3.11, -6.25, -5.58], ["Ru", 3.11, -6.25, -8.71], ["Ru", 4.67, -4.71, -12.78], ["Ru", 4.67, -4.71, -1.52], ["Ru", 6.18, -6.23, -5.65], ["Ru", 6.18, -6.23, -8.65], ["Ru", 7.79, -4.65, -12.73], ["Ru", 7.79, -4.65, -1.57], ["Ru", 9.27, -6.23, -5.64], ["Ru", 9.27, -6.23, -8.65], ["Ru", 0.0, -3.1, -5.6], ["Ru", 0.0, -3.1, -8.7], ["Ru", 1.54, -1.53, -12.77], ["Ru", 1.54, -1.53, -1.52], ["Ru", 3.09, -3.13, -5.6], ["Ru", 3.09, -3.13, -8.69], ["Ru", 0.0, -15.61, -5.62], ["Ru", 0.0, -15.61, -8.68], ["Ru", 12.39, -6.25, -5.61], ["Ru", 12.39, -6.25, -8.69]]}, "notes_on_the_results": {"doubts": ["In r²SCAN, PBEsol and LDA the cells differ so much that the value is over 15% unsure.", "In r²SCAN the cells have so few levels near the Fermi level that the extrapolation is doubtful.", "Above about 300 µΩ·cm, localisation and the functionals' too small gaps matter, so the true value may be far higher."]}, "run_times": ["relaxations with the learned potential PET-MAD, and not DFT, 5 runs (56 to 212 atoms): 22 to 141 s each on 4 vCPUs (AMD EPYC, Intel Xeon).", "PBEsol relaxation, in VASP, 4 runs (200 to 212 atoms): 628 to 3,449 s each on 32 vCPUs (AMD EPYC, Intel Xeon).", "r²SCAN single point with optical matrix elements, in VASP, 6 runs (200 to 212 atoms): 723 to 2,889 s each on 32 vCPUs (AMD EPYC, Intel Xeon).", "PBEsol single point with optical matrix elements, in VASP, 6 runs (200 to 212 atoms): 829 to 1,384 s each on 32 vCPUs (AMD EPYC, Intel Xeon).", "LDA single point with optical matrix elements, in VASP, 6 runs (200 to 212 atoms): 675 to 1,717 s each on 32 vCPUs (AMD EPYC, Intel Xeon)."]}